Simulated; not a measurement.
{"formula": "InP", "space_group": "P6_3mc", "property": "point defect", "of": {"defect": "Zr on In's site"}, "method": {"name": "DD-RSH-CAM supercell at one k-point, with the atoms held where r²SCAN+rVV10 left them after a search in PBEsol, and corrected for its size", "program": "VASP 6.6.1, with our DFT code for the band gap and the permittivities, and pydefect 0.10.1 for the correction", "known_error": "Seventeen donors' levels were 0.19 eV from measured ones on average, but the six deeper than 0.1 eV were 0.4 off and the worst 1.7."}, "notes": ["Charges from +1 to −1 were calculated, in a supercell of 48 atoms whose images lie 10.8 Å apart. There, at one mean-value k-point, away from Γ, VASP relaxed eight defect structures with PBEsol, and then, with r²SCAN+rVV10, the best at each charge that the defect held. A relaxation stops, often at its first step in the second functional, once it is predicted to gain under 4 meV more in the first or 8 meV in the second, and that gain is counted. One that runs out of steps may have up to 50 meV left. The size correction (after Kumagai and Oba) uses a static permittivity of 11.8 to 12.5 by axis.", "VASP then ran DD-RSH-CAM on four of the defect's structures and on the perfect cell, with the atoms held. Those are the states that were stable in r²SCAN or might become so, and the hybrid hasn't tested any other charge. The valence-band top is the perfect cell's highest level, moved by r²SCAN's step from its k-point to the true top, and the gap of 1.5 eV is DD-RSH-CAM's by our DFT code. DD-RSH-CAM's share of exact exchange falls from 100% at short range to 11% at long range, which is the inverse of the crystal's electronic permittivity, and is half way between at 0.4 Å.", "Where Zr has a partly filled d or f shell, its levels are less sure, since its structures and spins are r²SCAN's, and a hybrid too can misplace such a shell.", "Only the nearest neighbours are listed, so longer bonds may be left out.", "The remaining notes are on the crystal's structure and ground state.", "The gap in r²SCAN+rVV10 is typically 20 to 30% too narrow, by our tests."], "caution": "Some of these results are doubtful; see the notes after them.", "values": {"host_band_gap_eV": 1.54, "stable_charges": [1, 0], "further_charges_may_be_stable": true, "transition_levels": [{"charges": "+1/0", "above_valence_band_eV": 1.44, "below_conduction_band_eV": 0.1}]}, "structure": {"cell": {"a": 4.155, "c": 6.82}, "sites": [["In", "2b", "1/3", "2/3", 0], ["P", "2b", "1/3", "2/3", 0.3745]], "relaxed_in": "r²SCAN+rVV10", "starting_structure": "a calculated one from the Open Quantum Materials Database"}, "ground_state": {"method": "r²SCAN+rVV10", "program": "our DFT code", "energy_above_hull_meV_per_atom": 0, "magnetic_order": "none"}, "notes_on_the_results": {"notes": ["As the Fermi level rises through the gap, the defect's charge goes from +1 to 0. (+1/0) lies 1.44 eV above the valence-band top and 0.10 eV below the conduction-band bottom. No negative state was found to be stable in the gap (but no starting structure put a second electron into the first one's distortion).", "Counting from the valence-band top, the study from r²SCAN+rVV10's energies, in HSE06's gap of 1.5 eV, has (+1/0) at 1.35 eV. That puts (+1/0) 0.13 eV below HSE06's conduction-band bottom. That study's energy at a charge of 0 isn't plain r²SCAN's, whose self-interaction tends to spread a carrier. The trapped electron's energy is taken from its orbital, as calculated in the same structure without that carrier.", "At a charge of +1, it has 4 P at 2.54 Å, where In had 4 P at 2.55 Å. At a charge of 0, with one unpaired electron and 74% of the atoms' spin on one Zr, it has 4 P at 2.55 Å, where In had 4 P at 2.55 Å.", "Another form of this crystal is 5 meV per atom lower, so this one may be unstable to a distortion that this supercell can't hold."]}, "run_times": {"this_property": ["Our DFT code, r²SCAN DFPT permittivity and Born charges with their ground state (4 atoms, 320 k-points, 847-point k-mesh for the density and further k-points of its own for the field's response): 66 s on 4 vCPUs (AMD EPYC).", "Our DFT code, RPA@r²SCAN dielectric matrix at one q-point with its ground state (4 atoms, 2×2×2 k-mesh, 915 empty bands, 150 eV screening cutoff): 6 s on 16 vCPUs (AMD EPYC).", "Our DFT code, DD-RSH-CAM single point (4 atoms, 196 k-points): 14 s on 16 vCPUs (AMD EPYC).", "Our DFT code, r²SCAN single point, 2 runs (4 atoms): 5 s (144 k-points) and 6 s (486 k-points) on 4 vCPUs (AMD EPYC).", "Our DFT code, r²SCAN single point with band energies, 3 runs (4 atoms): from 6 s (245 k-points, bands at 4 k-points) to 9 s (144 k-points, bands at 3 k-points) on 4 vCPUs, summing to 23 s.", "Our DFT code, HSE06 single point (4 atoms, 196 k-points): 13 s on 16 vCPUs (AMD EPYC).", "Our DFT code, r²SCAN DFPT Γ-point phonons, permittivity and Born charges with their ground state (4 atoms, 320 k-points, 847-point k-mesh for the density and further k-points of its own for the field's response): 73 s on 4 vCPUs (AMD EPYC).", "pydefect, finite-size charge corrections, 16 runs: 2 to 3 s each on 4 vCPUs, summing to 40 s.", "Its runs, timed or not, include those on the perfect crystal, and the semilocal search for the defect's structures."]}}